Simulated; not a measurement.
{"formula": "AlZr3N2", "space_group": "P6_3/mmc", "property": "surface energy and work function", "of": {"face": "(1 0 -1 1)", "terminations": ["Al (out of AlN), with Zr at 0.60 Å, Zr at 1.24 Å, N (out of AlN) at 1.34 Å, Zr at 2.07 Å, N at 2.35 Å, AlN at 2.79 Å and Zr at 3.37 Å beneath it as cut", "Zr, with N at 1.11 Å, Al (out of AlN) at 1.52 Å, Zr at 2.12 Å, Zr at 2.21 Å, Zr at 2.77 Å, N (out of AlN) at 2.86 Å and N at 3.32 Å beneath it as cut"]}, "method": {"name": "r²SCAN on a slab", "program": "dft", "known_error": "In our r²SCAN tests, work functions were 0.2 eV too low on average and up to 0.7 (37 faces of 16 crystals), and five elements' mean surface energies within 21% of measurement; compounds' are untested."}, "notes": ["The surface stress is rough: in our test on one face of a metal, it went from 0.8 to 1.9 N/m with the mesh and the thickness.", "The cut isn't flat, but goes round some atoms.", "The cut breaks 31.0 Zr–Zr (3.23 to 3.24 Å), 12.4 Zr–N (2.28 to 2.29 Å), 7.7 Al–Zr (2.97 Å) and 6.2 Al–Al (3.23 Å) bonds per nm², for the two new faces together.", "The slab's two sides differ, so its energy and stress are their means, and any pair of numbers is in the order of the terminations.", "The slab is bare and stoichiometric. A learned potential (PET-OMat) chose its cut and starting positions, from which r²SCAN relaxed it, with its middle held. A reconstruction may have been missed, and no other thickness was tried."], "structure": {"cell": {"a": 3.227, "c": 19.819}, "sites": [["Al", "2b", 0, 0, 0.25], ["Zr", "2a", 0, 0, 0], ["Zr", "4f", "1/3", "2/3", 0.1336], ["N", "4f", "1/3", "2/3", 0.566]], "relaxed_in": "r²SCAN", "starting_structure": "a calculated one from the Open Quantum Materials Database", "slab": {"atoms": 48, "thickness_A": 11.1, "surface_cell": {"a": 3.23, "b": 20.08, "gamma": 85.4}}}, "values": {"mean_surface_energy_J_per_m2": 1.83, "work_function_eV": [3.44, 3.19], "mean_tensile_surface_stress_averaged_over_directions_N_per_m": 2.2, "outer_atoms_move_out_from_slab_middle_A": [{"Al": -0.5}, {"Zr": -0.25}]}, "ground_state": {"method": "r²SCAN", "program": "dft", "energy_above_hull_meV_per_atom": 46, "magnetic_order": "none"}, "run_times": {"this_property": ["The learned potential PET-OMat, first guess at the structure, which DFT may not use (12 atoms): 9 s on 4 vCPUs (Intel Xeon).", "The learned potential PET-OMat, screening and relaxations of candidate slabs, 4 runs: from 41 s (at most 112 atoms, 1 face) to 3.5 min (at most 112 atoms, 13 faces) on 16 vCPUs, summing to 7.3 min.", "r²SCAN relaxation in a fixed cell, 2 runs (cell with vacuum): 8 s (12 atoms, 144 k-points, 5 steps) and 57 s (48 atoms, 24 k-points, 7 steps) on 16 vCPUs (AMD EPYC).", "r²SCAN relaxation in a fixed cell (48 atoms, 24 k-points, cell with vacuum, 6 steps): 7 s on one H100 GPU.", "r²SCAN single point, 3 runs: from 35 s to 1.9 min (both of those: 48 atoms, 51 k-points, cell with vacuum) on 16 vCPUs, summing to 3.2 min.", "r²SCAN single point, 3 runs (12 atoms): from 14 s (1,156 k-points) to 38 s (1,224 k-points) on 4 vCPUs, summing to 68 s.", "Together these used 3.2 vCPU-hours and 7 s of an H100.", "These runs were for 3 cuts of its faces together."]}}